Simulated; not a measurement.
{"formula": "BeCN2", "space_group": "I-4m2", "property": "point defect", "of": {"defect": "Be vacancy"}, "method": {"name": "r²SCAN supercell at one k-point, searched from several starting structures in PBEsol, corrected for its size, and set against HSE06's band edges", "program": "VASP 6.6.1, with our DFT code for the band edges and the permittivity, and pydefect 0.10.1 for the correction", "known_error": "This sort of defect wasn't checked systematically, but donors' levels deeper than 0.1 eV were 0.4 eV from measured ones on average, and anion vacancies' 0.6 eV, and localised holes were up to 0.8 eV too deep; formation energies were 0.5 eV off for Schottky and Frenkel pairs, nearly all in halides, and a like calculation of neutral oxygen vacancies was 0.8 eV off."}, "notes": ["Charges from +2 to −2 were calculated, in a supercell of 80 atoms whose images lie 9.5 Å apart. There, at one mean-value k-point, away from Γ, VASP relaxed 24 defect structures with PBEsol, and then, with r²SCAN, the best at each charge that the defect held. A relaxation stops, often at its first step in the second functional, once it is predicted to gain under 4 meV more in the first or 8 meV in the second, and that gain is counted. One that runs out of steps may have up to 50 meV left. The size correction (after Kumagai and Oba) uses a static permittivity of 4.4 to 10.4 by axis.", "At a charge of 0 or above, the vacancy's holes can bond the anions around it in many ways. So further starting structures brought those anions together, or moved one towards the empty site. The most promising new structures, if any, were also relaxed in r²SCAN, and count where it finds them clearly lower. A still lower one isn't ruled out.", "The remaining notes are on the crystal's structure and ground state.", "The gap in r²SCAN is typically 20 to 30% too narrow, by our tests."], "caution": "Some of these results are doubtful; see the notes after them.", "structure": {"cell": {"a": 2.97, "c": 8.571}, "sites": [["Be", "2a", 0, 0, 0], ["C", "2c", 0, 0.5, 0.25], ["N", "4f", 0, 0.5, 0.1076]], "relaxed_in": "r²SCAN", "starting_structure": "a calculated one from the Alexandria database"}, "values": {"host_band_gap_eV": 5.01, "stable_charges": [0, -1, -2], "further_charges_may_be_stable": true, "transition_levels": [{"charges": "0/-1", "above_valence_band_eV": null, "below_conduction_band_eV": null}, {"charges": "-1/-2", "above_valence_band_eV": 2.22, "below_conduction_band_eV": 2.79, "kind": "hole localised at the defect"}], "formation_energy_with_fermi_level_at_valence_band_top_eV": {"0": null, "-1": 4.78, "-2": 7.0}, "formation_energy_with_fermi_level_in_mid_gap_eV": 1.99, "growth_for_these_energies": {"chemical_potentials_from_elements_at_0_K_eV": {"Be": -1.97}, "in_equilibrium_with": ["elemental C", "solid Be₃N₂ from the Materials Project"]}, "unpaired_electrons": {"-1": 1, "-2": 0}}, "ground_state": {"method": "r²SCAN", "program": "our DFT code", "energy_above_hull_meV_per_atom": 57, "magnetic_order": "none"}, "notes_on_the_results": {"notes": ["Aligned by the mean electrostatic potential, HSE06's valence-band top lies 0.53 eV below r²SCAN's, and its conduction-band bottom 0.35 eV above r²SCAN's, whose gap is 4.12 eV with the supercell's settings. Unless it is said below, a deep level stays put while those edges move, so its depth changes by that edge's shift.", "The level (0/−1) isn't given: a further hole may well be held like the one before it, but this method can't show how deeply. At the level (−1/−2) the hole is localised on and around one N (one with 2 Be and 1 C neighbours). Its energy is taken from the orbital that it empties, in the distorted cell with that orbital filled, since r²SCAN would spread it out, and moves with the valence-band top from r²SCAN to HSE06. In our tests holes that spread this far over their neighbours came out 0.2 to 0.3 eV too deep in a cell of the usual size. It isn't known whether the defect can turn positive.", "At a charge of −2, its 4 nearest N (at first 1.75 Å away) move about 0.45 Å outwards. At a charge of −1 the defect has the localised hole. 33% of its orbital is on one N, with 53% in all on three more N nearby. The first N's bond to C, of 1.24 Å, lengthens by 0.01 Å, and its 2 bonds to Be, of 1.66 to 1.70 Å, lengthen by 0.08 Å.", "By these energies the crystal can't form from N₂ at 1000 K and 1 bar (−1.03 eV for N), so the growth that needs the least of that gas is taken, whether or not it is the best.", "The following capture's numbers are only for information, and aren't settled, since the carrier is loosely trapped, and in GaN such a one's emission came out 0.8 eV too low. At a charge of −1 the defect can capture an electron from the conduction-band bottom, which frees 2.79 eV. The atoms then move, by 1.1 amu^½ Å in mass-weighted distance, and give 0.63 eV to phonons, so the emission peaks at 2.16 eV. Of that relaxation, 0.23 eV is the correction for the cell's size, mostly for the ions' polarisation beyond it. The motion and its forces are only those within the cell. By the forces that set off that motion, the phonons' mean energy is 106 meV, and so the Huang–Rhys factor is 5.9. That makes the band 0.61 eV wide at half its height in the cold, and 0.62 eV at 300 K. The two states' parabolas cross 1.9 eV up, which is the classical barrier to capture without light. Any error in HSE06's gap passes into these energies.", "These further numbers aren't settled. A state at a charge of 0 isn't counted, since this method can't put a further, loosely held hole on the same footing as the trapped first one. If it is counted, then by r²SCAN's own states, at +2, +1, 0, −1 and −2, without the trapped one, (0/−1) lies 1.16 eV above the valence-band top.", "These numbers aren't settled, and are only for information. With the Fermi level at the valence-band top, the formation energy came out at 4.53 eV or less at a charge of 0. A bound isn't a run's energy, but that of the next charge with a weakly bound carrier added.", "With the Fermi level at the valence-band top, the formation energy is 5.38 eV at a charge of +2. By these runs that charge is never stable, and in a larger cell the defect may not keep it.", "With the Fermi level less than 1.51 eV below the conduction-band bottom its energy is below zero, so it would form until it had pushed the Fermi level back.", "The size correction reaches 1.6 eV, so the energy at a charge of −2 is less sure. HSE06 often makes so wide a gap too narrow, by a few tenths of an eV or, in the widest, by over 2 eV, so levels may lie further from one edge or both than is given, and one just inside the true gap may be missed. The edges' error also passes into the formation energies of charged states, and of those with a shallow or localised carrier.", "The remaining notes are on the crystal's structure and ground state.", "The crystal lies 57 meV per atom above another structure of this formula, one from our own calculations in space group Cmc2_1."]}, "run_times": {"this_property": ["Our DFT code, r²SCAN single point (4 atoms, 243 k-points): 4 s on 4 vCPUs (AMD EPYC).", "Our DFT code, HSE06 single point with band energies (4 atoms, 147 k-points, bands at 4 k-points): 41 s on 16 vCPUs (AMD EPYC).", "Our DFT code, r²SCAN single point with band energies (4 atoms, 512 k-points, bands at 4 k-points): 4 s on 4 vCPUs (AMD EPYC).", "Our DFT code, r²SCAN DFPT Γ-point phonons, permittivity and Born charges with their ground state (4 atoms, 243 k-points, further k-points of its own for the field's response): 11 s on 4 vCPUs (AMD EPYC).", "pydefect, finite-size charge corrections, 33 runs: 2 to 11 s each on 4 vCPUs (AMD EPYC), summing to 2.0 min.", "Its runs, timed or not, include those on the perfect crystal, and any on an element, but not those behind its hull of competing phases."]}}